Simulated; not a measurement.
{"formula": "GaVO4", "space_group": "C2/m", "property": "point defect", "of": {"defect": "interstitial H"}, "method": {"name": "r²SCAN supercell at one k-point, searched from several starting structures in PBEsol, corrected for its size, and set against HSE06's band edges", "program": "VASP 6.6.1, with our DFT code for the band edges and the permittivity, and pydefect 0.10.1 for the correction"}, "notes": ["Charges from +1 to −1 were calculated, in a supercell of 96 atoms whose images lie 9.8 Å apart. There, at one mean-value k-point, away from Γ, VASP relaxed ten defect structures with PBEsol, and then, with r²SCAN, the best at each charge that the defect held. A relaxation stops, often at its first step in the second functional, once it is predicted to gain under 4 meV more in the first or 8 meV in the second, and that gain is counted. One that runs out of steps may have up to 50 meV left. The size correction (after Kumagai and Oba) uses a static permittivity of 16 to 75 by axis.", "The remaining notes are on the crystal's structure and ground state.", "In our tests on thirteen oxides of pentavalent V, the gap in r²SCAN was from 13% narrower than the measured one to 30% wider, and more often wider."], "caution": "Some of these results are doubtful; see the notes after them.", "structure": {"cell": {"a": 12.028, "b": 3.615, "c": 6.548, "beta": 107.58}, "sites": [["Ga", "4i", 0.1991, 0, 0.3076], ["V", "4i", 0.0996, 0, 0.7348], ["O", "4i", 0.0488, 0, 0.3491], ["O", "4i", 0.1366, 0, 0.9978], ["O", "4i", 0.2557, 0, 0.6515], ["O", "4i", 0.3712, 0, 0.3046]], "relaxed_in": "r²SCAN", "starting_structure": "a calculated one from the Alexandria database"}, "values": {"host_band_gap_eV": 3.71, "stable_charges": [1, 0], "transition_levels": [{"charges": "+1/0", "above_valence_band_eV": 2.65, "below_conduction_band_eV": 1.06}], "formation_energy_with_fermi_level_at_valence_band_top_eV": {"+1": -2.14, "0": 0.52, "-1": 4.88}, "formation_energy_with_fermi_level_in_mid_gap_eV": -0.28, "growth_for_these_energies": {"favours_the_defect": "most", "chemical_potentials_from_elements_at_0_K_eV": {"H": -0.96}, "in_equilibrium_with": ["the phases into which the crystal would decompose, in its place", "solid Ga₂O₃ from the Materials Project", "solid GaV₃O₉ from Alexandria", "solid V₆O₁₃ from the Materials Project", "solid GaO(OH) from the Materials Project"]}, "unpaired_electrons": {"+1": 0, "0": 1}, "capture_of_a_carrier": {"charge_before": 0, "captures": "hole", "zero_phonon_line_eV": 2.65, "relaxation_energy_eV": 0.88, "mean_phonon_energy_meV": null, "huang_rhys_factor": null, "classical_barrier_to_nonradiative_capture_eV": null, "emission_peak_if_radiative_eV": 1.78, "emission_width_at_300_K_eV": 0.62}}, "ground_state": {"method": "r²SCAN", "program": "our DFT code", "energy_above_hull_meV_per_atom": 24, "magnetic_order": "none"}, "notes_on_the_results": {"notes": ["Aligned by the mean electrostatic potential, HSE06's valence-band top lies 0.69 eV below r²SCAN's, and its conduction-band bottom 0.50 eV above r²SCAN's, whose gap is 2.53 eV with the supercell's settings. Unless it is said below, a deep level stays put while those edges move, so its depth changes by that edge's shift.", "At a charge of +1, it has 1 O at 0.99 Å. At a charge of 0, with one unpaired electron and 66% of the atoms' spin on one V, it has 1 O at 0.98 Å.", "These energies put the crystal 9 meV per atom above its competing phases of other formulas, which is within the functional's error, so it is taken as level with them, which narrows the chemical potentials' range or fixes them. From H₂ gas at 1000 K and 1 bar, whatever else that would form, H⁺ costs −2.39 eV with the Fermi level at the valence-band top.", "At a charge of 0 the defect can capture a hole from the valence-band top, which frees 2.65 eV. The atoms then rearrange, by 5.9 amu^½ Å in mass-weighted distance, and give 0.88 eV to phonons, so the emission peaks at 1.78 eV. Of that relaxation, 0.26 eV is the correction for the cell's size, mostly for the ions' polarisation beyond it. The motion and its forces are only those within the cell. An atom moves by 1.5 Å or more, so that distance is too long if a like site lies nearer. By the forces that set off that motion, the phonons' mean energy is 69 meV, and so the Huang–Rhys factor is 13. That makes the band 0.58 eV wide at half its height in the cold, and 0.62 eV at 300 K. The two states' parabolas cross 0.90 eV up, which is the classical barrier to capture without light. Any error in HSE06's gap passes into these energies. One pair of parabolas doesn't describe so long a move, so the phonons' energy, the Huang–Rhys factor and the barrier can't be trusted. The hole is taken from its band's edge, though by this method it first traps itself in this crystal, by 0.49 eV, which would lower the zero-phonon line by as much. In our tests in GaN, this method's emission peaks were 0.15 to 0.9 eV too low.", "H₂ and O₂ are taken as no richer than at 1000 K and 1 bar, and all else is at 0 K. Steam and hydrogen's other gaseous compounds are counted only as solids at 0 K, so in a crystal that hydrogen reduces easily the true formation energy is higher. With the Fermi level less than 2.14 eV above the valence-band top its energy is below zero, so it would form until it had pushed the Fermi level back.", "At a charge of −1, where it isn't stable, the last carriers may be the band's own, which only so small a cell holds near the defect. Only its likeliest places were calculated, so a lower one may have been missed. Only the nearest neighbours are listed, so longer bonds may be left out. In such a compound of V, HSE06's gap may be too wide as well as too narrow, and the levels' depths err with it. The edges' error also passes into the formation energies of charged states, and of those with a shallow or localised carrier.", "The remaining notes are on the crystal's structure and ground state.", "The crystal lies 24 meV per atom above another structure of this formula, one built by analogy with a form of InVO₄, in space group Cmcm."], "on_the_method": {"known_error": "This sort of defect wasn't checked systematically, but donors' levels deeper than 0.1 eV were 0.4 eV from measured ones on average, and anion vacancies' 0.6 eV; formation energies were 0.5 eV off for Schottky and Frenkel pairs, nearly all in halides, and a like calculation of neutral oxygen vacancies was 0.8 eV off."}}, "run_times": {"this_property": ["Our DFT code, r²SCAN single point (12 atoms, 80 k-points): 9 s on 4 vCPUs (Intel Xeon).", "Our DFT code, HSE06 single point with band energies (12 atoms, 80 k-points, bands at 7 k-points): 1.8 min on 16 vCPUs (Intel Xeon).", "Our DFT code, r²SCAN single point with band energies (12 atoms, 196 k-points, bands at 4 k-points): 8 s on 4 vCPUs (Intel Xeon).", "Our DFT code, r²SCAN DFPT Γ-point phonons, permittivity and Born charges with their ground state (12 atoms, 108 k-points, further k-points of its own for the field's response): 27 s on 16 vCPUs (AMD EPYC).", "pydefect, finite-size charge corrections, 12 runs: 2 to 4 s each on 4 vCPUs (AMD EPYC), summing to 38 s.", "Its runs, timed or not, include those on the perfect crystal, and any on an element, but not those behind its hull of competing phases."]}}